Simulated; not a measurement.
{"material": "amorphous SiO₂/largely crystalline HfO₂ with an oxide layer of 75% Zr and 25% Sc", "family": "dipole layers between amorphous silica and largely crystalline hafnia", "design": {"dopant": "Zr", "codopant": "Sc", "share": 25}, "added_cations_1e14_per_cm2": {"Sc": 1.81, "Zr": 5.44}, "method": "Learned potentials made this structure. NEP89 quenched the two films, and PET-MAD relaxed them, and then, with every mass set to 25 u, melted the middle of the stack at 5000 K, held it at 3200 K for 4.5 ps, cooled it to 1400 K in 9 ps and then to 100 K, and relaxed it. r²SCAN at 500 eV (PAW, Γ point, dipole correction) then relaxed it for up to 12 steps, towards 0.12 eV/Å. Atoms tagged 0 stayed where the potentials put them, and those tagged 2 moved as one body. The undoped stacks' and crystalline oxides' values were calculated beforehand in the DFT code, with the same PAW files. A threshold shift is the vacuum step of a blank, which is the same stack with a layer of HfO₂, less this stack's.", "check_against_measurements": "This method missed its check: for six elements, differences between mean shifts were 0.32 V off, where 0.25 was allowed and predicting no change gives 0.44. That supports a large change's direction, and not its size. The other quantities are unchecked. Measured with Sc alone, in other stacks: −0.05 V for a whole film of its oxide, with fixed charge taken out (Adachi et al., ECS Transactions 11(4), 157, 2007). No measured shift was compared for Zr.", "limits": "There is no silicon channel, gate metal or fixed charge, and the layer was put at the interface by hand. The potentials have no explicit long-range electrostatics. PET-MAD's energies favour large dipoles more than r²SCAN's do, so it probably exaggerates differences between layers. The slab's free faces can set its gap. The melt's height is fixed by an assumed volume for each oxide, which the added thickness mostly repeats.", "note": "This is one small glass. Its step scatters from glass to glass by 0.6 to 1.2 V, depending on the layer, so only the mean of many is a prediction. A state's shares are as the DFT code divides it among the atoms, and another division would give other shares.", "zero_of_the_shifts": "The blank only adds HfO₂ to HfO₂, which should shift nothing, yet its vacuum step lies 0.26 ± 0.05 V from that of the stack with no layer, for an unknown cause. So the zero of these shifts is unsure by about that much, and those from the blank were mostly more negative than the measured ones. This layer's mean shift is negative from the blank and positive from the stack with no layer, so the calculation doesn't show which way it moves a threshold.", "threshold_shift_of_all_cells_V": {"mean": -0.095, "standard_error": 0.066, "cells": 127, "mean_from_the_stack_with_no_layer": 0.167}, "r2SCAN": {"vacuum_step_hafnia_less_silica_eV": -1.035, "slab_gap_eV": 3.988, "highest_filled_state_shares": {"O": 0.94, "Si": 0.0, "Hf": 0.05, "Zr": 0.01, "Sc": 0.0}, "lowest_empty_state_shares": {"O": 0.34, "Si": 0.03, "Hf": 0.04, "Zr": 0.59, "Sc": 0.0}, "threshold_shift_V": -0.573, "largest_force_left_eV_per_angstrom": 0.093, "dopants": {"Sc": {"effective_coordination_number": 4.77, "oxygen_bond_angstrom": 2.046, "share_of_its_oxygens_on_Si": 0.22, "share_of_its_oxygens_on_Hf": 0.78}, "Zr": {"effective_coordination_number": 5.4, "oxygen_bond_angstrom": 2.083, "share_of_its_oxygens_on_Si": 0.38, "share_of_its_oxygens_on_Hf": 0.69}}, "Si_O_Si_bridges": 40, "oxygens_on_one_Si": 16, "O_O_bonds": 0}, "structure_from_the_learned_potentials": {"cell_angstrom": [10.5, 10.5, 29.0], "elements": "O O O Si O Si O Si O O O Si Si O Si O Si O O Si O O O Si Si O O O Si Si O Si O Si O Si O Si O Si O O Si O Si O O O O Si O O O O O O O O O O Si O Si O Si O O O O O Si O Hf Hf O Hf O O O O O O Hf O Hf Hf O Hf O Hf O O O O O Hf Hf Hf O O Hf O Hf O O O O Hf Hf O O O Hf O O O Hf O O Hf O O O Hf O O O O O O Hf O Hf O O O Hf O O Hf O O Hf O Zr O Zr Sc O O O Zr O O O O O O Zr O Sc Zr Zr O O O O", "tags": "11101001101000111110100100000011100101010110010010110101001111001000111022211212212212111122111211121212112121212212112221222121211121221212122111111111111111111111111", "positions_angstrom": [[2.583, 5.928, 9.987], [0.854, 8.726, 12.708], [2.979, 0.952, 12.057], [3.048, 6.274, 8.509], [5.886, 5.95, 9.952], [3.704, 4.766, 6.044], [3.866, 1.414, 7.554], [3.521, 10.42, 10.94], [9.488, 10.154, 11.613], [5.513, 8.206, 5.429], [6.792, 4.733, 12.256], [8.765, 9.824, 6.362], [5.03, 0.634, 8.371], [2.208, 0.648, 5.605], [10.186, 8.658, 11.592], [4.382, 9.416, 11.932], [5.663, 7.298, 9.07], [4.61, 0.509, 9.908], [8.379, 1.44, 9.914], [8.962, 6.721, 6.553], [9.803, 6.024, 14.154], [8.94, 5.704, 7.833], [10.147, 10.12, 5.517], [8.797, 7.178, 13.624], [7.987, 1.631, 8.348], [7.657, 6.452, 5.582], [0.04, 3.918, 8.99], [5.44, 9.821, 7.479], [5.764, 9.775, 5.872], [8.961, 4.293, 8.629], [2.47, 9.667, 9.986], [5.838, 8.685, 11.681], [10.282, 2.286, 11.292], [3.611, 1.467, 5.954], [2.461, 5.691, 5.441], [0.443, 7.847, 17.99], [8.666, 0.412, 7.551], [7.216, 0.539, 13.373], [1.766, 6.825, 7.688], [1.04, 9.681, 9.235], [6.324, 6.992, 7.626], [8.06, 4.186, 9.947], [2.782, 4.994, 11.272], [6.371, 1.542, 8.421], [6.106, 6.777, 6.021], [8.021, 1.708, 12.588], [8.414, 3.063, 7.699], [5.112, 5.533, 5.618], [0.196, 8.508, 10.022], [1.471, 6.856, 6.079], [6.159, 8.528, 10.063], [0.34, 0.594, 9.56], [4.819, 0.511, 5.277], [2.009, 5.644, 12.501], [8.879, 8.308, 6.958], [4.322, 4.806, 11.68], [3.632, 4.993, 7.664], [3.628, 3.132, 5.631], [9.079, 7.535, 12.025], [10.082, 4.6, 11.67], [9.715, 0.909, 10.648], [3.157, 4.759, 17.691], [1.202, 9.896, 6.024], [1.726, 8.403, 5.544], [5.69, 5.672, 11.547], [1.096, 9.805, 7.628], [4.09, 7.516, 8.707], [7.354, 10.024, 5.545], [5.78, 1.257, 13.746], [2.009, 3.618, 10.852], [0.418, 3.668, 10.607], [10.402, 6.494, 5.811], [4.051, 9.484, 23.289], [9.307, 9.479, 23.301], [5.197, 0.73, 23.723], [2.812, 9.545, 19.633], [1.589, 4.192, 20.068], [0.271, 2.478, 21.904], [1.259, 9.313, 18.28], [5.523, 5.982, 21.904], [5.193, 4.233, 23.718], [2.042, 7.71, 20.163], [4.047, 5.98, 23.288], [8.053, 2.479, 21.718], [5.403, 0.723, 18.317], [1.388, 0.73, 22.186], [5.355, 0.673, 16.335], [8.553, 9.311, 16.183], [10.399, 0.252, 15.789], [8.318, 5.909, 19.551], [0.274, 9.48, 21.906], [8.049, 5.982, 21.717], [1.529, 0.737, 20.021], [1.645, 6.736, 17.869], [4.134, 4.082, 19.969], [1.383, 7.729, 22.182], [2.667, 3.241, 16.402], [2.845, 2.552, 19.562], [9.773, 7.301, 19.013], [2.757, 0.735, 23.662], [9.601, 2.135, 15.639], [10.45, 7.725, 23.716], [2.737, 5.814, 19.56], [5.193, 7.731, 23.72], [4.16, 2.506, 17.842], [1.788, 7.15, 14.991], [8.011, 0.731, 23.68], [5.868, 7.806, 18.05], [4.048, 2.48, 23.291], [4.6, 6.441, 18.959], [2.796, 5.977, 21.699], [9.358, 0.934, 19.862], [1.384, 4.228, 22.184], [2.802, 9.491, 21.701], [5.559, 4.287, 16.21], [5.528, 9.483, 21.909], [8.198, 2.624, 19.441], [2.812, 4.875, 15.213], [2.754, 4.232, 23.657], [9.305, 2.476, 23.301], [0.268, 5.978, 21.901], [9.291, 9.763, 18.027], [8.008, 7.731, 23.674], [6.639, 4.231, 22.2], [10.45, 4.227, 23.718], [6.84, 4.22, 20.047], [2.801, 2.478, 21.7], [7.428, 7.766, 16.564], [2.754, 7.732, 23.651], [6.794, 0.757, 20.029], [8.078, 9.719, 19.621], [7.353, 6.686, 14.063], [9.302, 5.977, 23.3], [6.988, 5.789, 17.989], [8.007, 4.23, 23.674], [8.057, 9.488, 21.718], [6.033, 2.407, 15.679], [10.454, 0.728, 23.721], [9.224, 8.593, 14.353], [6.643, 0.732, 22.203], [7.069, 7.826, 19.913], [5.527, 2.481, 21.91], [6.638, 7.732, 22.201], [3.988, 0.809, 19.77], [3.778, 0.689, 13.885], [2.595, 9.979, 14.809], [1.135, 5.328, 14.182], [6.637, 6.052, 15.751], [6.68, 2.493, 17.97], [6.863, 9.65, 12.523], [1.613, 2.175, 17.814], [0.89, 8.933, 14.722], [7.891, 3.002, 15.168], [7.867, 0.301, 14.866], [4.367, 9.189, 18.42], [10.348, 8.109, 16.491], [9.31, 4.252, 19.37], [0.678, 3.367, 15.259], [5.378, 4.354, 18.417], [4.981, 7.074, 16.317], [3.107, 6.434, 16.403], [0.22, 0.722, 18.354], [8.299, 3.584, 11.792], [6.841, 9.723, 17.993], [9.348, 2.138, 17.567], [5.614, 7.167, 12.204], [3.737, 2.334, 14.968]]}, "structure_after_r2SCAN": {"cell_angstrom": [10.5, 10.5, 29.0], "elements": "O O O Si O Si O Si O O O Si Si O Si O Si O O Si O O O Si Si O O O Si Si O Si O Si O Si O Si O Si O O Si O Si O O O O Si O O O O O O O O O O Si O Si O Si O O O O O Si O Hf Hf O Hf O O O O O O Hf O Hf Hf O Hf O Hf O O O O O Hf Hf Hf O O Hf O Hf O O O O Hf Hf O O O Hf O O O Hf O O Hf O O O Hf O O O O O O Hf O Hf O O O Hf O O Hf O O Hf O Zr O Zr Sc O O O Zr O O O O O O Zr O Sc Zr Zr O O O O", "tags": "11101001101000111110100100000011100101010110010010110101001111001000111022211212212212111122111211121212112121212212112221222121211121221212122111111111111111111111111", "positions_angstrom": [[2.567, 5.895, 9.955], [0.698, 8.592, 12.55], [2.839, 0.898, 12.043], [3.048, 6.274, 8.509], [5.921, 5.932, 9.891], [3.704, 4.766, 6.044], [3.866, 1.414, 7.554], [3.435, 10.426, 10.92], [9.445, 10.195, 11.582], [5.513, 8.206, 5.429], [6.775, 4.833, 12.241], [8.765, 9.824, 6.362], [5.03, 0.634, 8.371], [2.208, 0.648, 5.605], [10.031, 8.658, 11.446], [4.307, 9.435, 11.91], [5.661, 7.303, 9.054], [4.549, 0.505, 9.892], [8.382, 1.426, 9.884], [8.962, 6.721, 6.553], [9.38, 5.956, 13.864], [8.94, 5.704, 7.833], [10.147, 10.12, 5.517], [8.523, 7.246, 13.384], [7.987, 1.631, 8.348], [7.657, 6.452, 5.582], [0.04, 3.918, 8.99], [5.44, 9.821, 7.479], [5.764, 9.775, 5.872], [8.961, 4.293, 8.629], [2.428, 9.6, 9.973], [5.741, 8.706, 11.608], [10.236, 2.346, 11.297], [3.611, 1.467, 5.954], [2.461, 5.691, 5.441], [0.106, 7.802, 17.696], [8.666, 0.412, 7.551], [7.052, 0.644, 13.183], [1.766, 6.825, 7.688], [1.009, 9.705, 9.222], [6.324, 6.992, 7.626], [8.181, 4.207, 10.039], [2.795, 4.977, 11.242], [6.371, 1.542, 8.421], [6.106, 6.777, 6.021], [8.015, 1.774, 12.505], [8.414, 3.063, 7.699], [5.112, 5.533, 5.618], [0.055, 8.552, 9.891], [1.471, 6.856, 6.079], [6.142, 8.553, 10.015], [0.382, 0.647, 9.594], [4.819, 0.511, 5.277], [2.061, 5.743, 12.41], [8.879, 8.308, 6.958], [4.338, 4.728, 11.593], [3.632, 4.993, 7.664], [3.628, 3.132, 5.631], [8.851, 7.572, 11.786], [10.24, 4.643, 11.739], [9.71, 0.956, 10.641], [2.727, 4.674, 17.343], [1.202, 9.896, 6.024], [1.726, 8.403, 5.544], [5.64, 5.681, 11.47], [1.096, 9.805, 7.628], [4.09, 7.516, 8.707], [7.354, 10.024, 5.545], [5.627, 1.381, 13.448], [2.03, 3.588, 10.839], [0.447, 3.667, 10.59], [10.402, 6.494, 5.811], [3.638, 9.495, 22.906], [8.895, 9.49, 22.918], [4.784, 0.742, 23.34], [2.424, 9.557, 19.259], [1.185, 4.198, 19.687], [-0.142, 2.49, 21.522], [0.922, 9.289, 17.892], [5.11, 5.994, 21.521], [4.781, 4.244, 23.335], [1.634, 7.72, 19.785], [3.634, 5.991, 22.906], [7.64, 2.49, 21.335], [4.974, 0.703, 17.89], [0.976, 0.742, 21.804], [4.918, 0.627, 15.846], [8.252, 9.286, 15.949], [10.097, 0.241, 15.664], [7.934, 5.903, 19.185], [-0.139, 9.492, 21.523], [7.636, 5.993, 21.335], [1.121, 0.723, 19.643], [1.321, 6.716, 17.522], [3.734, 4.088, 19.604], [0.97, 7.74, 21.8], [2.259, 3.184, 16.014], [2.442, 2.568, 19.172], [9.454, 7.192, 18.699], [2.344, 0.746, 23.279], [9.192, 2.082, 15.28], [10.038, 7.736, 23.333], [2.334, 5.807, 19.188], [4.78, 7.742, 23.337], [3.796, 2.487, 17.439], [1.413, 7.079, 14.745], [7.599, 0.742, 23.297], [5.499, 7.813, 17.667], [3.635, 2.491, 22.908], [4.185, 6.422, 18.501], [2.383, 5.988, 21.317], [8.923, 0.947, 19.476], [0.972, 4.24, 21.801], [2.389, 9.503, 21.318], [5.158, 4.365, 15.852], [5.116, 9.495, 21.527], [7.787, 2.621, 19.042], [2.383, 4.802, 14.879], [2.341, 4.243, 23.274], [8.892, 2.487, 22.918], [-0.144, 5.989, 21.518], [8.961, 9.626, 17.808], [7.595, 7.742, 23.292], [6.226, 4.242, 21.817], [10.037, 4.239, 23.336], [6.425, 4.198, 19.656], [2.388, 2.49, 21.317], [7.122, 7.744, 16.304], [2.341, 7.744, 23.269], [6.339, 0.793, 19.629], [7.638, 9.763, 19.266], [7.038, 6.932, 13.821], [8.89, 5.988, 22.917], [6.596, 5.779, 17.631], [7.594, 4.241, 23.291], [7.644, 9.5, 21.336], [5.701, 2.508, 15.387], [10.042, 0.739, 23.338], [8.99, 8.649, 14.098], [6.23, 0.743, 21.821], [6.666, 7.841, 19.524], [5.115, 2.492, 21.528], [6.225, 7.743, 21.818], [3.578, 0.825, 19.357], [3.673, 0.566, 13.897], [2.298, 9.976, 14.742], [0.769, 5.28, 13.777], [6.33, 6.076, 15.421], [6.29, 2.468, 17.508], [6.775, 9.706, 12.406], [1.209, 2.161, 17.459], [0.639, 8.893, 14.546], [7.546, 3.15, 14.832], [7.672, 0.425, 14.701], [4.02, 9.209, 18.068], [9.978, 8.043, 16.211], [8.897, 4.238, 18.991], [0.269, 3.287, 14.826], [4.97, 4.374, 18.05], [4.652, 7.106, 15.922], [2.783, 6.348, 16.055], [-0.175, 0.699, 17.966], [8.342, 3.729, 11.94], [6.492, 9.777, 17.561], [8.93, 2.123, 17.204], [5.386, 7.182, 12.048], [3.476, 2.371, 14.646]]}, "run_times": ["melt and quench of 2 cells with the learned potential PET-MAD, 64 runs (167 atoms): 2,352 to 5,204 s each on 4 vCPUs (AMD EPYC, Intel Xeon).", "r²SCAN relaxation, 128 runs (167 atoms): 99 to 1,208 s each on 16 vCPUs (AMD EPYC, Intel Xeon).", "HSE06 single point, 4 runs (167 atoms): 460 to 646 s each on 16 vCPUs (AMD EPYC)."]}